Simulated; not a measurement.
{"formula": "PbFeZr(PO4)3", "space_group": "R3c", "property": "orbital make-up of the electronic states", "method": {"name": "r²SCAN+U (U = 2.5 eV on Fe), with Löwdin's projections of the states", "program": "our DFT code", "known_error": "In our tests on eleven compounds of Cr to Ni, VASP's U, which acts on other orbitals than our DFT code's, gave the d states 1 to 9 points more of the valence edge, in one made the lowest empty state another band's, and moved the d states' centre up by up to 0.4 eV and the anion's p down by up to 0.6 in the five where those were compared, while another choice of orbitals often changes a share by 10 to 60% of itself."}, "notes": ["Our DFT code projects the states on free atoms' orbitals, made orthogonal by Löwdin's method, and our own script averages over energy, so counts and shares are approximate.", "A shell's centre is the mean energy of the middle 80% of its filled states, over all its element's atoms, and its marks are the means around their 10% and 90% points. Its count includes its share of the bonds, so a formally empty shell has one too.", "What a shell has below the lowest energy that is counted, as in the 2s bands of N, O and F, is left out, so its count can be short.", "Energies are from the valence-band top, and states are counted down to −12 eV, or −17 for Pb 6s. A shell may have gaps between its marks, so its centre is a mean and needn't be a level. Weight in a distant band can pull a mark far out, and the centre too.", "The U lowers the filled states of the shell that it acts on and raises the empty ones, so these figures depend on its size.", "The shares of the highest filled and the lowest empty state are means over any states that are degenerate with them. Those within 0.3 eV can differ, since a flatter band nearby can outweigh that state.", "The rest of the states lies in shells that aren't named, such as most elements' outer s, or in no orbital, as between the atoms. Most metals' empty p shells aren't projected on, so their neighbours' counts and shares take in part of that weight.", "These states are calculated without spin–orbit coupling, which would split Pb 6p.", "The remaining notes are on the crystal's structure and ground state.", "In our tests on oxides, the gap in r²SCAN with a U missed measured ones by 0.5 eV on average, and was about as often too wide as too narrow.", "r²SCAN+U can choose the wrong magnetic order, or give one to a crystal that really has none."], "values": {"filled_shells": {"Pb 6s": {"electrons_per_atom": 1.9, "centre_eV": -5.14, "lower_mark_eV": -8.2, "upper_mark_eV": -0.9}, "Pb 6p": {"electrons_per_atom": 0.8, "centre_eV": -3.13, "lower_mark_eV": -6.5, "upper_mark_eV": -0.9}, "Fe 3d": {"electrons_per_atom": 5.6, "centre_eV": -5.83, "lower_mark_eV": -7.8, "upper_mark_eV": -2.0}, "Zr 4d": {"electrons_per_atom": 1.7, "centre_eV": -4.14, "lower_mark_eV": -7.5, "upper_mark_eV": -1.3}, "P 3p": {"electrons_per_atom": 1.0, "centre_eV": -5.09, "lower_mark_eV": -6.7, "upper_mark_eV": -2.5}, "O 2p": {"electrons_per_atom": 5.0, "centre_eV": -2.85, "lower_mark_eV": -6.6, "upper_mark_eV": -0.6}}, "shares_within_0.3_eV_of_the_valence_band_top_percent": {"O 2p": 95, "Pb 6s": 1, "Fe 3d": 1, "the rest": 1}, "shares_within_0.3_eV_of_the_conduction_band_bottom_percent": {"Fe 3d": 90, "O 2p": 8, "P 3p": 1, "Pb 6p": 1, "the rest": 1}, "shares_of_the_highest_filled_state_percent": {"O 2p": 98, "Pb 6s": 1, "the rest": 1}, "shares_of_the_lowest_empty_state_percent": {"Fe 3d": 91, "O 2p": 6, "P 3p": 1, "Pb 6p": 1, "the rest": 1}}, "structure": {"cell": {"a": 8.69, "c": 23.378}, "sites": [["Pb", "6a", 0, 0, 0.0013], ["Fe", "6a", 0, 0, 0.1418], ["Zr", "6a", 0, 0, 0.3405], ["P", "18b", 0.0119, 0.2934, 0.236], ["O", "18b", 0.0168, 0.1994, 0.8938], ["O", "18b", 0.0464, 0.2127, 0.183], ["O", "18b", 0.1516, 0.4625, 0.9566], ["O", "18b", 0.1779, 0.478, 0.2451]], "relaxed_in": "r²SCAN+U (U = 2.5 eV on Fe)", "starting_structure": "a calculated one from the Materials Project"}, "ground_state": {"method": "r²SCAN+U", "program": "our DFT code", "energy_above_hull_meV_per_atom": 0, "magnetic_order": "antiferromagnetic"}, "run_times": {"this_property": ["Our DFT code, r²SCAN+U single point with density of states (36 atoms, 4×4×4 k-mesh, 8×8×8 k-mesh for the density of states, spin-polarised): 5.1 min on 16 vCPUs (Intel Xeon)."]}}